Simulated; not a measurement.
{"series": "CH3NC(CH2)NCH3* → CH3NC(CH2)NCH2* + H*, on the clean faces of conductors", "what_changes": "the face", "about": "These values are gathered from the members' own records, and the series may have further members that aren't given here. A pair of members is compared in the methods that have both. The methods disagree on it if two put it in opposite orders, each by more than any stated margin, and it's otherwise too close to tell if one is within that margin. Signs are counted likewise. A percentage is null where the mean size is within the margin. Agreement between methods doesn't show that they're right.", "quantities": [{"quantity": "the reaction's energy, in eV", "methods_and_checks": ["Plane-wave PAW DFT. rev-vdW-DF2 made the structures and vibrations, from starts that learned potentials proposed, and r²SCAN+rVV10, optB88-vdW and RPBE are single points on those structures. optB88-vdW is close kin to rev-vdW-DF2, so their agreement shows little, and RPBE has no dispersion, so it binds large fragments too weakly. A star marks what is adsorbed. Each fragment is alone in its cell on a clean face, where a film that grows is crowded and rough. Energies are electronic, with no zero-point energy unless they say so. Against 9 binding energies of H, O and small molecules on Ru, Rh and Ir, derived from measurements, the mean absolute error was 0.33 eV (29% of the mean size) in rev-vdW-DF2, 0.49 (43%) in r²SCAN+rVV10, 0.33 (29%) in optB88-vdW and 0.29 (25%) in RPBE. In rev-vdW-DF2, all of them were too strong. RPBE's error is mostly that of NH₃ and two alkanes, which it binds too weakly or not at all. In rev-vdW-DF2, 7 differences between them of over 0.2 eV (0.61 on average) were 25% off, and 100% had the right sign. So rev-vdW-DF2 missed our pass mark (0.2 eV and 25%, with differences under 50% off and 85% right in sign). Trends between faces are barely tested. No measured case had a halogen, a precursor or a large ligand, or was on Mo or a compound."], "members": [{"member": "MnP-type RhSi(011)", "rev-vdW-DF2": 0.46, "r²SCAN+rVV10": 0.41, "optB88-vdW": 0.52, "RPBE": 0.7}, {"member": "NiSi₂(111)", "rev-vdW-DF2": 0.35, "r²SCAN+rVV10": 0.18, "optB88-vdW": 0.32, "RPBE": 0.36}, {"member": "Ru(10-11)", "rev-vdW-DF2": -0.21, "r²SCAN+rVV10": -0.27, "optB88-vdW": -0.15, "RPBE": -0.12}, {"member": "θ-CuAl₂(101)", "rev-vdW-DF2": 0.12, "r²SCAN+rVV10": -0.18, "optB88-vdW": 0.15, "RPBE": 0.3}], "agreement": {"margin": 0.05, "all methods but RPBE": {"on_each_member's_sign": {"agree": 3, "disagree": 1}, "on_each_pair's_order": {"agree": 6, "disagree": 0}}, "all methods": {"on_each_member's_sign": {"agree": 3, "disagree": 1}, "on_each_pair's_order": {"agree": 6, "disagree": 0}}, "r²SCAN+rVV10 against rev-vdW-DF2": {"on_each_member's_sign": {"agree": 3, "disagree": 1}, "on_each_pair's_order": {"agree": 6, "disagree": 0}, "mean_difference": -0.145, "mean_absolute_difference_as_percent_of_the_mean_size": 50.9, "mean_absolute_difference_in_changes_between_members_as_percent_of_their_mean_size": 38.4}, "optB88-vdW against rev-vdW-DF2": {"on_each_member's_sign": {"agree": 4, "disagree": 0}, "on_each_pair's_order": {"agree": 6, "disagree": 0}, "mean_difference": 0.03, "mean_absolute_difference_as_percent_of_the_mean_size": 15.8, "mean_absolute_difference_in_changes_between_members_as_percent_of_their_mean_size": 13.4}, "RPBE against rev-vdW-DF2": {"on_each_member's_sign": {"agree": 4, "disagree": 0}, "on_each_pair's_order": {"agree": 6, "disagree": 0}, "mean_difference": 0.13, "mean_absolute_difference_as_percent_of_the_mean_size": 45.6, "mean_absolute_difference_in_changes_between_members_as_percent_of_their_mean_size": 34.8}}}, {"quantity": "the barrier, as the rise from the reactants to the highest of them, the top and the products, in eV", "methods_and_checks": ["Plane-wave PAW DFT. rev-vdW-DF2 made the structures and vibrations, from starts that learned potentials proposed, and r²SCAN+rVV10, optB88-vdW and RPBE are single points on those structures. optB88-vdW is close kin to rev-vdW-DF2, so their agreement shows little, and RPBE has no dispersion, so it binds large fragments too weakly. A star marks what is adsorbed. Each fragment is alone in its cell on a clean face, where a film that grows is crowded and rough. Energies are electronic, with no zero-point energy unless they say so. Against 15 barriers of small molecules on Ru, Rh, Ir and NiAl, derived from measurements (three are those of functionals that match molecular beams, one of them RPBE), the mean absolute error was 0.41 eV (46% of the mean size) in rev-vdW-DF2, 0.50 (55%) in r²SCAN+rVV10, 0.35 (39%) in optB88-vdW and 0.16 (18%) in RPBE. On average rev-vdW-DF2 put the 7 from the gas 0.56 eV (77%) too low, the 5 splittings on the surface 0.29 eV (31%) too low and the 3 recombinations 0.28 eV (22%) too high. In rev-vdW-DF2, 29 differences between them of over 0.2 eV (0.87 on average) were 58% off, and 86% had the right sign. So rev-vdW-DF2 missed our pass mark (0.2 eV and 25%, with differences under 50% off and 85% right in sign). RPBE met it. Trends between faces are barely tested. No measured case had a halogen, a precursor or a large ligand, or was on Mo or a silicide."], "members": [{"member": "MnP-type RhSi(011)", "rev-vdW-DF2": 0.97, "r²SCAN+rVV10": 1.02, "optB88-vdW": 1.08, "RPBE": 1.16}, {"member": "NiSi₂(111)", "rev-vdW-DF2": 1.15, "r²SCAN+rVV10": 1.2, "optB88-vdW": 1.12, "RPBE": 1.16}, {"member": "Ru(10-11)", "rev-vdW-DF2": 0.6, "r²SCAN+rVV10": 0.56, "optB88-vdW": 0.7, "RPBE": 0.73}, {"member": "θ-CuAl₂(101)", "rev-vdW-DF2": 1.14, "r²SCAN+rVV10": 1.03, "optB88-vdW": 1.19, "RPBE": 1.12}], "agreement": {"margin": 0.05, "all methods but RPBE": {"on_each_member's_sign": {"agree": 4, "disagree": 0}, "on_each_pair's_order": {"agree": 3, "disagree": 1, "too_close_to_tell": 2}}, "all methods": {"on_each_member's_sign": {"agree": 4, "disagree": 0}, "on_each_pair's_order": {"agree": 3, "disagree": 1, "too_close_to_tell": 2}}, "r²SCAN+rVV10 against rev-vdW-DF2": {"on_each_member's_sign": {"agree": 4, "disagree": 0}, "on_each_pair's_order": {"agree": 4, "disagree": 0, "too_close_to_tell": 2}, "mean_difference": -0.0125, "mean_absolute_difference_as_percent_of_the_mean_size": 6.5, "mean_absolute_difference_in_changes_between_members_as_percent_of_their_mean_size": 31.3}, "optB88-vdW against rev-vdW-DF2": {"on_each_member's_sign": {"agree": 4, "disagree": 0}, "on_each_pair's_order": {"agree": 4, "disagree": 0, "too_close_to_tell": 2}, "mean_difference": 0.0575, "mean_absolute_difference_as_percent_of_the_mean_size": 7.5, "mean_absolute_difference_in_changes_between_members_as_percent_of_their_mean_size": 25.8}, "RPBE against rev-vdW-DF2": {"on_each_member's_sign": {"agree": 4, "disagree": 0}, "on_each_pair's_order": {"agree": 3, "disagree": 0, "too_close_to_tell": 3}, "mean_difference": 0.0775, "mean_absolute_difference_as_percent_of_the_mean_size": 9.1, "mean_absolute_difference_in_changes_between_members_as_percent_of_their_mean_size": 41.2}}}]}